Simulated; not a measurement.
{"formula": "EuY2Si3O10", "space_group": "P-1", "property": "a calculation that gave no result", "of": {"calculation": "the spins' linear response", "settings": {"transition": "Curie", "functional": "r2SCAN+U"}}, "method": {"name": "the spins' linear response, for the crystal as relaxed in r²SCAN", "program": "dft"}, "notes": ["The remaining notes are on the crystal's structure and ground state.", "r²SCAN can make the volume of a compound of divalent Eu 5% too small.", "r²SCAN puts europium's filled 4f states too high, so the real gap may be much wider than r²SCAN's.", "r²SCAN can choose the wrong magnetic order, or give one to a crystal that really has none."], "caution": "The crystal's structure or ground state is in some doubt; see the notes after the results.", "structure": {"cell": {"a": 6.762, "b": 6.897, "c": 9.276, "alpha": 72.27, "beta": 86.42, "gamma": 87.89}, "sites": [["Eu", "2i", 0.1005, 0.4122, 0.3146], ["Y", "2i", 0.34, 0.2371, 0.6887], ["Y", "2i", 0.3617, 0.7468, 0.9933], ["Si", "2i", 0.1655, 0.861, 0.3319], ["Si", "2i", 0.1719, 0.2287, 0.0401], ["Si", "2i", 0.3781, 0.755, 0.6272], ["O", "2i", 0.0294, 0.2759, 0.6165], ["O", "2i", 0.0329, 0.7071, 0.0397], ["O", "2i", 0.1139, 0.0874, 0.2183], ["O", "2i", 0.2434, 0.8903, 0.4865], ["O", "2i", 0.2669, 0.5451, 0.7147], ["O", "2i", 0.3186, 0.4001, 0.0644], ["O", "2i", 0.3223, 0.1035, 0.9539], ["O", "2i", 0.3306, 0.7441, 0.2505], ["O", "2i", 0.3857, 0.8936, 0.7409], ["O", "2i", 0.412, 0.2959, 0.4465]], "relaxed_in": "r²SCAN", "starting_structure": "a guess, made by putting other elements into another crystal's structure, and relaxing or resizing it with learned potentials"}, "ground_state": {"method": "r²SCAN", "program": "dft", "energy_above_hull_meV_per_atom": 0, "magnetic_order": "ferromagnetic", "kind_of_order_is_decided_in_this_method": false}, "notes_on_the_results": {"notes": ["The calculation in r²SCAN+U (U = 5.4 eV on Eu) gave no ordering temperature. The response couldn't be completed, as happens where a moment dies on the finer mesh or the state is unstable, so there are no values.", "The remaining notes are on the crystal's structure and ground state.", "The magnetic order is undecided, since the lowest states are too close to rank with confidence.", "The gap depends on the order: in r²SCAN and on the same k-points, another state, with opposed spins and no net moment, has a gap that is 0.07 eV wider."]}, "run_times": {"this_calculation": ["r²SCAN+U single point (32 atoms, 48 k-points, spin-polarised, light settings): 24 s on 16 vCPUs (Intel Xeon).", "r²SCAN+U single point with exchange couplings, stopped by an error (32 atoms, 54 k-points, spin-polarised): 3.3 min on 32 vCPUs (Intel Xeon).", "Together these used 1.9 vCPU-hours."]}}